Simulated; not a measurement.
{"formula": "Cs8Ga5H15", "space_group": "Fd-3", "property": "effective masses", "method": {"name": "r²SCAN without spin–orbit coupling or phonons, as the bare bands' conductivity masses, averaged over each edge's carriers at 300 K", "program": "The DFT code and BoltzTraP2 26.3.1", "known_error": "We have no test on bands as narrow as its holes', whose masses depend strongly on the functional, and whose real carriers often hop as small polarons, while in our tests the electrons' masses of 12 semiconductors were 8% off HSE06's."}, "notes": ["The distance to the next band is the least at one k-point, among the states within 0.1 eV of the edge.", "Coordinates of k are in the reciprocal axes of the conventional cell.", "The remaining notes are on the crystal's structure and ground state.", "The gap in r²SCAN is typically 20 to 30% too narrow, by our tests."], "values": {"electron_mass_mₑ": 2.6, "electron_density_of_states_mass_mₑ": 5.0, "effective_density_of_conduction_states_at_300_K_per_cm3": 2.8e+20, "conduction_bottom_at": "near k = (0.53, 0, 0)", "distance_to_the_next_conduction_band_eV": 0.01, "hole_mass_mₑ": 9.7, "hole_density_of_states_mass_mₑ": 16, "effective_density_of_valence_states_at_300_K_per_cm3": 1.6e+21, "valence_top_at": "near k = (0.53, 0, 0)", "distance_to_the_next_valence_band_eV": 0.0}, "structure": {"origin_choice": 2, "cell": {"a": 17.268}, "sites": [["Cs", "16c", 0, 0, 0], ["Cs", "48f", 0.4496, 0.125, 0.125], ["Ga", "8a", 0.125, 0.125, 0.125], ["Ga", "32e", 0.2082, 0.2082, 0.2082], ["H", "8b", 0.625, 0.625, 0.625], ["H", "16d", 0.5, 0.5, 0.5], ["H", "96g", 0.0451, 0.0572, 0.3015]], "relaxed_in": "r²SCAN", "starting_structure": "a measured one, of the deuterated compound, from the Crystallography Open Database"}, "ground_state": {"method": "r²SCAN", "program": "dft", "energy_above_hull_meV_per_atom": 0, "magnetic_order": "none"}, "notes_on_the_results": {"notes": ["Two bands meet at the valence top, to within 5 meV."]}, "run_times": {"this_property": ["r²SCAN single point with band energies, 7 runs (56 atoms, 2×2×2 k-mesh): from 9 s (bands at 2 k-points) to 2.6 min (bands at 320 k-points) on 16 vCPUs (AMD EPYC), summing to 8.4 min.", "BoltzTraP2, band interpolation and Boltzmann transport (56 atoms, 16 bands, 236 irreducible k-points): 8 s on 4 vCPUs (AMD EPYC).", "Together these used 2.3 vCPU-hours."]}}